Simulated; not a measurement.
{"title": "A matched pair for the selective deposition of HfO₂: HfCpCl₃, with Hacac as the inhibitor, on W(110) and on Si₃N₄", "precursor": "HfCpCl₃ [trichloro(cyclopentadienyl)hafnium]", "inhibitor": "Hacac [acetylacetone (enol)]", "co-reactant": "H₂O [water]", "series": ["Selective deposition: each precursor, after Hacac [acetylacetone (enol)], on two surfaces. The first is bare W(110), and the second is amorphous Si₃N₄ with 4.3 NH₂ and 4.3 NH per nm²", "Selective deposition: HfCpCl₃ [trichloro(cyclopentadienyl)hafnium], after each inhibitor, on two surfaces. The first is bare W(110), and the second is amorphous Si₃N₄ with 4.3 NH₂ and 4.3 NH per nm²"], "method": "Plane-wave PAW DFT, on periodic slabs. Learned potentials quenched any glass and proposed the poses and paths, and r²SCAN+rVV10 refined the lowest, so it gives the structures, bond lengths and charges. The other functionals' energies are single points on those structures, with hybrids only where the slab has a gap. A lower pose or path may exist, and only a few sorts of first reaction were searched. On a layer those were up to three sorts at what is left of the surface, and one attack on the inhibitor.", "known_errors": "Such calculations failed our test of whether they predict a measured selectivity. A kinetic rule, which we fixed beforehand, turned their energies into a call of growth on one surface, on the other, or with no selectivity. It was right for 22 of 50 published cases (44%), where always saying “no selectivity” is right for 25. Of the 25 selective cases it got 6 and had 3 backwards, and it called 9 of the other 25 selective. Where all the functionals agreed it was right for 19 of 38. On 24 further cases it got 11, as does that same guess. This tests the slabs, the energies and that rule together, and says nothing of any one energy's accuracy. The simpler comparisons of rates that are given here weren't tested themselves, and neither they nor the methods' agreement should be read as a forecast of whether or where a film grows. Each surface is one small, ideal patch, which is taken to stay as it is. A rate is that of the most reactive site that was found, however scarce, so a face with few such sites can seem as reactive as one with many. Steps, grain boundaries, dirt, later reactions, the precursor's decomposition in the gas and the growth of nuclei are left out, so a ratio of first steps' rates isn't a film's selectivity. This method's transition states missed our check against measurements: r²SCAN+rVV10 put 18 of 19, mostly of small molecules on silicon and metals, lower against the gas than experiments do, and was off by 0.38 eV on average (76% of their mean size, or 3.7 decades in a rate at 250 °C), and rev-vdW-DF2 by 0.30 eV (59%). A second check judged r²SCAN+rVV10's mean errors by pass marks that we fixed beforehand. Its measurements are mostly of small molecules, and its desorptions mostly of weakly bound ones, near 200 K. The 55 free-energy barriers to desorption from metals were 22% off, mostly too high, which passes, but is no better than guessing one value for all (rev-vdW-DF2 was 30% off, mostly too low, and misses). Without Au and Ag r²SCAN+rVV10's error is 32%, which would miss. The 31 on bare oxides and graphite were 18% off, which passes (rev-vdW-DF2 was 29% off, and misses). The 20 prefactors of desorption were 1.5 decades off, mostly too high, which only just passes, but is no better than guessing one value for all. The 16 free-energy barriers to a first reaction on metals were 26% off, mostly too low, which misses (rev-vdW-DF2 was 26% off, mostly too low, and misses). The 14 free-energy barriers to a layer's decomposition on metals were 51% off, mostly too high, which misses, and is no better than guessing one value for all (rev-vdW-DF2 was 50% off, and misses). The worst was four times too high, in a perfect layer that left its fragments no free site, and 3 more layers gave no value. The 10 chances that a precursor reacts at a collision were 4.2 decades off, too high in 8, which misses, and is no better than guessing one value for all (rev-vdW-DF2 was 4.0 decades off, too high in 8, and misses). About half of those references are our estimates from the dose that saturates a face, whereas the calculation is for its best site. The 12 chances that H₂ or CH₄ reacts at a collision with a metal were 1.6 decades off, too high in 12, which passes (rev-vdW-DF2 was 1.0 decades off, too high in 10, and passes). The 43 full layers' densities were 27% off, which misses. On metals the outcome was right for 42 of 43 molecules that react on heating, and 18 of 27 that leave whole, which misses. Another 5 of its slowest cases hadn't ended. No rate was checked for a precursor of Mo, Ru or Hf, on a native oxide, or for any precursor on a layer. The Si₃N₄ slab isn't in its lowest form. The values here count from the slab as it was prepared, unless they say otherwise.", "definitions": "Energies are electronic ones, in eV, with no zero-point term. A binding energy, a top and a reaction energy count from the surface and the molecule apart, and are negative where they lie lower. A reaction's top is its highest saddle, or what stands in for one, and its products may lie higher still. Its barrier is that top above the whole molecule's bound state, as it's given. No barrier was searched between that state and the gas or a path's start, so the desorption barrier is taken as the binding's size. A reaction's values are those of the site where its path was followed, and its product may lie lower at another. A table of the fastest reaction's rates takes each method's own fastest at each temperature. But on a layer each reaction's way in from the gas was followed too, and gives the top where it's the harder step. A layer's loss counts from the intact layer, with any co-reactant apart. It's that of one of the better-held molecules, so a weaker one may go sooner, and the last ones later. A method that has no value for it is given r²SCAN+rVV10's in the fates. Those and the uptakes are a freshly dosed layer's, before any co-reactant. A star marks what is bound to the surface, and ·H a molecule or ligand that has taken up a hydrogen.", "rates": {"about": "Rates are by transition-state theory, from each named method's energies on r²SCAN+rVV10's structures, with a value for each temperature. The spread is the range of the methods' logarithms. rev-vdW-DF2 and optB88-vdW are close kin, so their agreement shows little. Gases are ideal, with their translation, rigid rotation, symmetry number and spin. Calculated vibrations are r²SCAN+rVV10's harmonic ones, of the whole molecule and of the surface's light atoms that it engages. A small imaginary one counts as real, and any under 50 cm⁻¹ is raised to that. Estimated vibrations come from a rule of ours, which turns a gas's rigid motions into soft vibrations and is fitted to calculated ones, so their prefactors are only typical ones. On 919 calculated states, most of them outside that fit, it misses the free energy's thermal part by 12% on average (about 13-fold in a rate at 280 °C), and by far more with bulky ligands, so it's shifted to match a like calculated state where there is one. For a bulky precursor that is bonded or reacting on an insulator's layer, that shift instead comes from fits of ours to how tightly its structure is held, made on about 4,000 calculated states. With each face left out in turn, they miss those states' thermal part by 5% on average (about threefold in a rate at 250 °C). They're less sure in the most crowded states, and at a top that is no saddle. On a conductor's layer the same fits are used, and are less sure, since they were made on insulators. They're corrected there by half of their mean miss on the clean face, for that precursor or else for others. Every site is taken to cover 0.2 nm², to match the calculated one, to ignore its neighbours and to trap each molecule that strikes it while it's empty. Desorption follows from that by detailed balance. “At once” marks a constant over kT/h, about 10¹³ s⁻¹, where this theory fails and no spread is given. A reaction's rate is how fast an unreacted site is converted for good, if that were its only reaction. A product can fall back until its by-product leaves, or until a further step uses it up, which is assumed to take a second. Only the time that a site spends unreacted is counted, so a rate can exceed that step's. A reaction with no barrier, whose product lies below the bound molecule, is taken straight from the gas, with no wait as that molecule, so its rate is an upper limit. A layer's group that leaves as a molecule counts as lost only once it's in the gas. An H atom that splits off an arriving molecule on a metal is assumed not to return. The rate includes the wait for a molecule, so it can't exceed the collisions, and methods that all reach that limit may still differ on the barrier. Tunnelling, other conformers and a weakly bound molecule's free gliding are left out, so the spread isn't the whole error. These are single steps on an ideal face, and not rates of growth.", "celsius": [150, 250, 350], "pressures_Pa": {"precursor": 10, "inhibitor": 100, "co-reactant": 100}}, "surfaces": {"W(110)": {"is": "bare W(110)", "work_function_eV": {"r²SCAN+rVV10": 4.99}}, "Si₃N₄": {"is": "amorphous Si₃N₄ with 4.3 NH₂ and 4.3 NH per nm²", "note": "This is one patch of 1.2 nm² of one glass, whose sites differ from each other and from other patches'. Its top has tetrahedra that share an edge, which may be unusually reactive.", "slab's_band_edges_from_the_vacuum_eV": {"r²SCAN+rVV10": {"highest_filled": -4.53, "lowest_empty": -0.76}, "HSE06-D3(BJ)": {"highest_filled": -5.15, "lowest_empty": -0.75}}}}, "precursor_on_the_clean_surfaces": {"W(110)": {"cell": "1.13 nm², 64 atoms before the gas, 3×3 k-points and 510 eV", "doubts": ["Some of these results are doubtful; see the notes after them."], "whole_molecule": {"held_by": "4 bonds between its Hf and the face's W and 5 bonds between its Cl and the face's W", "shortest_distances_Å": {"its Hf to the face's W": 2.88, "its Cl to the face's W": 2.55}, "its_most_stretched_bond": "Hf–Cl, by 20%", "bader_charge_of_the_bound_molecule_e": -0.69, "binding_energy_eV": {"r²SCAN+rVV10": -3.29, "rev-vdW-DF2": -2.86, "optB88-vdW": -2.74, "spread": "0.55 eV (17%)"}, "vibrations": "calculated", "desorption": {"log10_prefactor_per_second_at_250_C": 18.3, "log10_rate_constant_per_second": {"r²SCAN+rVV10": [-19.9, -12.6, -7.7], "rev-vdW-DF2": [-14.8, -8.5, -4.2], "optB88-vdW": [-13.3, -7.2, -3.1], "spread": [6.6, 5.4, 4.6]}}}, "fastest_reaction_by_r²SCAN+rVV10_at_250_C": {"equation": "HfCpCl₃ → Hf(C₅H₅)Cl₂* + Cl*", "doubts": ["Some of these results are doubtful; see the notes after them."], "sort": "scission of its Hf–Cl bond", "bader_charge_of_the_gas's_atoms_at_its_end_e": -0.71, "reaction_energy_eV": {"r²SCAN+rVV10": -3.4, "rev-vdW-DF2": -2.95, "optB88-vdW": -2.82, "spread": "0.58 eV (17%)"}, "vibrations": "calculated", "notes_on_the_results": {"doubts": ["No barrier was found on the path to its product, so its rate is an upper limit."]}}, "other_reactions": [{"equation": "HfCpCl₃ → C₅H₄Cl₃Hf* + H*, by C–H scission", "doubts": ["Some of these results are doubtful; see the notes after them."], "r²SCAN+rVV10": {"reaction_energy_eV": -4.07}, "notes_on_the_results": {"doubts": ["Another proposed path, which might be lower, came to nothing in DFT."]}}], "notes_on_the_results": {"doubts": ["The bound molecule has a bond far longer than in the gas (Hf–Cl, by 20%), so it's only loosely called whole."]}}, "Si₃N₄": {"cell": "1.16 nm², 105 atoms before the gas, 1×1 k-points and 510 eV", "whole_molecule": {"held_by": "2 bonds between its Hf and the face's N and 4 hydrogen bonds between its Cl and the face's H", "shortest_distances_Å": {"its Hf to the face's N": 2.36, "its Cl to the face's H": 2.18}, "its_most_stretched_bond": "Hf–Cl, by 10%", "bader_charge_of_the_bound_molecule_e": -0.14, "binding_energy_eV": {"r²SCAN+rVV10": -1.48, "rev-vdW-DF2": -1.28, "optB88-vdW": -1.49, "HSE06-D3(BJ)": -1.71, "ωB97M-V": -1.64, "spread": "0.43 eV (29%)"}, "vibrations": "calculated", "desorption": {"log10_prefactor_per_second_at_250_C": 19.7, "log10_rate_constant_per_second": {"r²SCAN+rVV10": [3.7, 6.7, 8.8], "rev-vdW-DF2": [6.0, 8.6, 10.4], "optB88-vdW": [3.6, 6.7, 8.8], "HSE06-D3(BJ)": [1.0, 4.6, 7.0], "ωB97M-V": [1.7, 5.2, 7.5], "spread": [5.0, 4.0, 3.4]}}}, "fastest_reaction_by_r²SCAN+rVV10_at_250_C": {"equation": "N–H* + HfCpCl₃ → N–Hf(C₅H₅)Cl₂* + HCl", "sort": "exchange of its Cl with the face's N–H", "lengths_at_its_top_Å": {"N–H, parting": 1.41, "Hf–Cl, parting": 4.54, "Hf–N, forming": 2.16}, "reaction_energy_with_the_by_product_in_the_gas_eV": {"r²SCAN+rVV10": -0.22, "rev-vdW-DF2": -0.13, "optB88-vdW": -0.29, "HSE06-D3(BJ)": -0.48, "ωB97M-V": -0.42, "spread": "0.35 eV (159%)"}, "desorption_barrier_of_the_by_product_eV": {"r²SCAN+rVV10": 0.69, "rev-vdW-DF2": 0.6, "optB88-vdW": 0.63, "HSE06-D3(BJ)": 0.7, "ωB97M-V": 0.63, "spread": "0.10 eV (14%)"}, "vibrations": "calculated", "log10_prefactor_per_second_at_250_C": 12.1, "notes_on_the_results": {"doubts": ["At its path's end the HCl has given its proton to another atom, so its desorption energy includes its forming again."]}}, "other_reactions": [{"equation": "N–H* + HfCpCl₃ → N–HfCl₃* + CpH", "r²SCAN+rVV10": {"reaction_energy_with_the_by_product_in_the_gas_eV": -0.25, "the_same_with_the_product_settled_to_a_lower_form_which_the_rates_do_not_use_eV": -0.7}}]}}, "inhibitor_on_the_clean_surfaces": {"W(110)": {"cell": "1.13 nm², 64 atoms before the gas, 3×3 k-points and 540 eV", "whole_molecule": {"held_by": "2 bonds between its O and the face's W and 6 bonds between its C and the face's W", "shortest_distances_Å": {"its O to the face's W": 2.01, "its C to the face's W": 2.2}, "its_most_stretched_bond": "C–O, by 11%", "bader_charge_of_the_bound_molecule_e": -1.36, "binding_energy_eV": {"r²SCAN+rVV10": -3.12, "rev-vdW-DF2": -2.61, "optB88-vdW": -2.42, "spread": "0.70 eV (22%)"}, "vibrations": "calculated", "desorption": {"log10_prefactor_per_second_at_250_C": 20.7, "log10_rate_constant_per_second": {"r²SCAN+rVV10": [-16.9, -9.7, -4.8], "rev-vdW-DF2": [-10.7, -4.7, -0.6], "optB88-vdW": [-8.5, -2.9, 0.9], "spread": [8.4, 6.8, 5.7]}}}, "fastest_reaction_by_r²SCAN+rVV10_at_250_C": {"equation": "Hacac → C₅H₇O₂* + H*, by C–H scission", "doubts": ["Some of these results are doubtful; see the notes after them."], "sort": "scission of one of its C–H bonds", "lengths_at_its_top_Å": {"C–H, parting": 1.46}, "bader_charge_of_the_gas's_atoms_at_its_end_e": -1.91, "vibrations": "calculated", "log10_prefactor_per_second_at_250_C": 13.2, "notes_on_the_results": {"doubts": ["Its reaction energy is that of a lower form of the product, to which no way was calculated."]}}, "other_reactions": [{"equation": "Hacac → acac* + H*, by O–H scission"}]}, "Si₃N₄": {"cell": "1.16 nm², 105 atoms before the gas, 1×1 k-points and 540 eV", "whole_molecule": {"held_by": "2 hydrogen bonds between its O and the face's H", "shortest_distances_Å": {"its O to the face's H": 2.11}, "bader_charge_of_the_bound_molecule_e": 0.0, "binding_energy_eV": {"r²SCAN+rVV10": -0.72, "rev-vdW-DF2": -0.67, "optB88-vdW": -0.85, "HSE06-D3(BJ)": -0.76, "ωB97M-V": -0.76, "spread": "0.18 eV (25%)"}, "vibrations": "calculated", "desorption": {"log10_prefactor_per_second_at_250_C": 17.4, "log10_rate_constant_per_second": {"r²SCAN+rVV10": [10.2, 11.6, 12.5], "rev-vdW-DF2": [10.8, 12.0, 12.9], "optB88-vdW": [8.6, 10.3, 11.4], "HSE06-D3(BJ)": [9.7, 11.2, 12.2], "ωB97M-V": [9.6, 11.1, 12.1], "spread": [2.2, 1.7, 1.5]}}}, "fastest_reaction_by_r²SCAN+rVV10_at_250_C": {"equation": "NH₂* + Hacac → acac* + NH₃ (one of its paths)", "doubts": ["Its top is the highest structure on the lowest way through all that DFT's search calculated, and may be no true saddle.", "Some of these results are doubtful; see the notes after them."], "sort": "condensation of its O–H with the face's N–H group", "lengths_at_its_top_Å": {"O–H, parting": 1.83, "H–N, forming": 1.02, "Si–O, forming": 1.73}, "reaction_energy_with_the_by_product_in_the_gas_eV": {"r²SCAN+rVV10": -0.43, "rev-vdW-DF2": -0.37, "optB88-vdW": -0.56, "HSE06-D3(BJ)": -0.5, "ωB97M-V": -0.58, "spread": "0.21 eV (49%)"}, "vibrations": "calculated", "log10_prefactor_per_second_at_250_C": 11.9, "notes_on_the_results": {"doubts": ["An approximate top stands in for its transition state, so its rate is rough."]}}, "other_reactions": [{"equation": "Hacac → acac* + H*, by O–H scission, opening one of the face's Si–N bonds", "notes_on_the_results": {"doubts": ["At 250 °C its product mostly falls back."]}}, {"equation": "NH₂* + Hacac → acac* + NH₃ (one of its paths)", "r²SCAN+rVV10": {"reaction_energy_with_the_by_product_in_the_gas_eV": -0.04, "the_same_with_the_product_settled_to_a_lower_form_which_the_rates_do_not_use_eV": -0.2}}]}}, "inhibitor_layers": {"W(110)": {"form": "a layer of C₅H₇O₂ from Hacac, held by C–W and O–W bonds (Hacac → C₅H₇O₂* + ½ H₂)", "molecules_in_the_cell": 4, "molecules_per_nm2": 2.7, "height_Å": 4.1, "bonds_to_the_face": {"C–W": {"for_each_molecule": 4.0, "mean_Å": 2.34}, "O–W": {"for_each_molecule": 4.5, "mean_Å": 2.16}}, "share_of_the_face_hidden_from_above": 0.91, "widest_opening_from_above_Å": 1.3, "widest_opening_with_one_missing_Å": 5.1, "energy_of_adding_the_first_eV": {"r²SCAN+rVV10": -3.42, "rev-vdW-DF2": -3.03, "optB88-vdW": -3.04, "spread": "0.39 eV (11%)"}, "loss_by_H₂O": {"equation": "C₅H₇O₂* + H₂O → Hacac + OH*", "doubts": ["Some of these results are doubtful; see the notes after them."], "note": "In r²SCAN+rVV10 its top is crossed far faster than this, and the rate is set by the escape of what leaves.", "reaction_energy_with_the_by_product_adsorbed_eV": {"r²SCAN+rVV10": 0.06, "rev-vdW-DF2": 0.15, "optB88-vdW": 0.13, "spread": "0.09 eV"}, "reaction_energy_with_the_by_product_in_the_gas_eV": {"r²SCAN+rVV10": 2.45, "rev-vdW-DF2": 2.14, "optB88-vdW": 2.11, "spread": "0.34 eV (14%)"}, "the_same_with_the_product_settled_to_a_lower_form_which_the_rates_do_not_use_eV": {"r²SCAN+rVV10": 1.88, "rev-vdW-DF2": 1.63, "optB88-vdW": 1.62, "spread": "0.26 eV (14%)"}, "vibrations": "calculated", "notes_on_the_results": {"doubts": ["The layer is crowded, in that its weakest molecule gains 0.5 eV less than a lone one in r²SCAN+rVV10. Any one molecule's loss can relieve that, so a fast loss may only thin the layer."]}}}, "Si₃N₄": {"form": "a layer of C₅H₇O₂ from Hacac, held by O–Si bonds, in place of some of the face's NH₂ (Hacac + NH₂* → C₅H₇O₂* + NH₃)", "molecules_in_the_cell": 4, "molecules_per_nm2": 3.4, "height_Å": 4.0, "bonds_to_the_face": {"O–Si": {"for_each_molecule": 1.0, "mean_Å": 1.68}}, "hydrogen_bonds": {"the face's N–H to its O": {"for_each_molecule": 1.0, "mean_Å": 2.02}}, "share_of_the_face_hidden_from_above": 0.93, "widest_opening_from_above_Å": 1.2, "widest_opening_with_one_missing_Å": 3.9, "face's_protons_left_in_the_cell": {"N–H": 7}, "energy_of_adding_the_first_eV": {"r²SCAN+rVV10": -0.43, "rev-vdW-DF2": -0.37, "optB88-vdW": -0.56, "HSE06-D3(BJ)": -0.5, "ωB97M-V": -0.58, "spread": "0.21 eV (49%)"}, "notes_on_the_results": {"doubts": ["By r²SCAN+rVV10 this form wouldn't be taken up in 100 s at 100 Pa and then stay for a second, between 100 and 300 °C, so the layer may not form."]}}}, "precursor_on_a_full_layer": {"W(110)": {"cell": "1.48 nm², with 140 atoms in the slab and its layer, 2×2 k-points and a cutoff of 540 eV", "whole_molecule": {"held_by": "no bond or hydrogen bond, going by distances", "shortest_distances_Å": {"its Cl to an inhibitor's H": 2.83}, "height_of_its_Hf_above_the_undisturbed_layer's_highest_heavy_atom_Å": 3.5, "bader_charge_of_the_bound_molecule_e": 0.0, "binding_energy_eV": {"r²SCAN+rVV10": -0.57, "rev-vdW-DF2": -0.48, "optB88-vdW": -0.67, "spread": "0.19 eV (33%)"}, "vibrations": "estimated", "desorption": {"log10_rate_constant_per_second": {"r²SCAN+rVV10": [12.3, "at once", "at once"], "rev-vdW-DF2": ["at once", "at once", "at once"], "optB88-vdW": [11.2, 12.4, "at once"]}}}, "other_reactions": [{"equation": "HfCpCl₃ → C₅H₄Cl₃Hf* + H*, by C–H scission", "r²SCAN+rVV10": {"reaction_energy_eV": 1.57}}]}, "Si₃N₄": "It isn't given here, since this layer isn't shown to stay at any of these temperatures, by any of the methods."}, "precursor_on_a_layer_with_one_molecule_missing": {"W(110)": {"cell": "1.48 nm², with 126 atoms in the slab and its layer, 2×2 k-points and a cutoff of 540 eV", "not_searched": ["No further reaction was searched, since in the learned potential the precursor reacts freely with the face itself."], "whole_molecule": {"held_by": "bonding of its Hf to the face's W and bonding of its Cl to the face's W", "shortest_distances_Å": {"its Cl to the face's W": 2.5, "its Hf to the face's W": 2.9}, "height_of_its_Hf_above_the_undisturbed_layer's_highest_heavy_atom_Å": -0.9, "bader_charge_of_the_bound_molecule_e": -0.71, "binding_energy_eV": {"r²SCAN+rVV10": -2.55, "rev-vdW-DF2": -2.18, "optB88-vdW": -2.14, "spread": "0.41 eV (16%)"}, "vibrations": "estimated", "desorption": {"log10_prefactor_per_second_at_250_C": 19.2, "log10_rate_constant_per_second": {"r²SCAN+rVV10": [-10.0, -4.4, -0.6], "rev-vdW-DF2": [-5.6, -0.8, 2.4], "optB88-vdW": [-5.2, -0.5, 2.7], "spread": [4.8, 3.9, 3.3]}}}, "fastest_reaction_by_r²SCAN+rVV10_at_250_C": {"equation": "HfCpCl₃ → Hf(C₅H₅)Cl₂* + Cl*", "doubts": ["Some of these results are doubtful; see the notes after them."], "sort": "scission of its Hf–Cl bond", "lengths_at_its_top_Å": {"Hf–Cl, parting": 3.24}, "reaction_energy_eV": {"r²SCAN+rVV10": -2.38, "rev-vdW-DF2": -2.0, "optB88-vdW": -1.96, "spread": "0.42 eV (18%)"}, "vibrations": "estimated", "log10_prefactor_per_second_at_250_C": 12.9, "notes_on_the_results": {"doubts": ["By r²SCAN+rVV10 at 250 °C its product mostly falls back, so its rate rests on the assumed further step, and would be higher if that is quicker, as when its parts move apart on the metal or one of them desorbs."]}}, "other_reactions": [{"equation": "HfCpCl₃ → its products* (Hf–Cl parted)", "doubts": ["Some of these results are doubtful; see the notes after them."], "r²SCAN+rVV10": {"reaction_energy_eV": -2.28}, "notes_on_the_results": {"doubts": ["No barrier was found.", "At 250 °C its product mostly falls back.", "That nothing hinders its way from the gas is the learned potential's finding alone."]}}]}, "Si₃N₄": "It isn't given here, since this layer isn't shown to stay at any of these temperatures, by any of the methods."}, "comparison": {"about": "These are calculated steps on ideal slabs, and no forecast of whether or where a film grows, even where the methods agree. A rule that we built on such steps called 22 of 50 published cases of selective deposition rightly (44%), where always saying “no selectivity” gets 25. What follows comes from the same states as the rates above. The precursor's uptake is how often an empty site gains it for at least a second. Where the bound molecule stays that long, every collision is assumed to count, less any that a calculated saddle before that state turns back. Otherwise it's the collisions times the chance of its likeliest reaction that leaves its central atom there. It has a range where a product can fall back or carry that atom off, or where the whole molecule, if it ignored its neighbours, would fill most sites but leaves within a second, as the further step that uses that state up takes a second or no time. Where r²SCAN+rVV10 has a by-product leave within that second, its calculated exit is the further step, and gives no range. By our own criterion the inhibitor stays where a lone molecule takes the layer's form within 100 s at 100 Pa, and then can't return to the gas within a second. A form that loses an H to a metal, or an acidic one to a bare metallic nitride's N or a metal's adsorbed O (whose hop to the metal is assumed), stays instead unless it's over 0.2 eV uphill in free energy, with that H adsorbed or gone as H₂ at 0.1 Pa, and always where we lack the H's energy. The layer is then taken to be complete, unless heat removes one of its molecules, or takes one over the top of a scission on a metal (other than a β hydrogen's), within a second, which may only thin it, and the precursor then has no rate. Nor has it where a form that wouldn't last crosses such a top, or loses one of two fragments other than H, sooner than it returns to the gas. Otherwise, where no form stays the surface is taken to be clean, though a few molecules may still break there, and where only another form does, whose layer wasn't calculated, the precursor has no rate. A layer is full by our own cut-off on what a further molecule gains, and a missing molecule's site is as it was before the inhibitor came. Further bonds, cross-links and reactions of a molecule's leftover ligands are left out, and only a few sorts of loss were searched. A form that has given off a by-product is assumed not to return, though on a hydroxylated oxide it might, by taking a neighbouring OH's proton.", "the_inhibitor's_fate": {"W(110)": {"note": "These leave out its decomposition, which has no calculated rate.", "r²SCAN+rVV10": ["stays unless it decomposes", "stays unless it decomposes", "stays unless it decomposes"], "rev-vdW-DF2": ["stays unless it decomposes", "stays unless it decomposes", "stays unless it decomposes"], "optB88-vdW": ["stays unless it decomposes", "stays unless it decomposes", "stays unless it decomposes"]}, "Si₃N₄": {"r²SCAN+rVV10": ["reacts too slowly to stay", "reacts too slowly to stay", "reacts too slowly to stay"], "rev-vdW-DF2": ["reacts too slowly to stay", "reacts too slowly to stay", "reacts too slowly to stay"], "optB88-vdW": ["reacts too slowly to stay", "reacts too slowly to stay", "reacts too slowly to stay"], "HSE06-D3(BJ)": ["reacts too slowly to stay", "reacts too slowly to stay", "reacts too slowly to stay"], "ωB97M-V": ["reacts too slowly to stay", "reacts too slowly to stay", "reacts too slowly to stay"]}}, "log10_of_the_precursor's_uptake_on_W(110)_over_that_on_Si₃N₄": {"without the inhibitor": {"r²SCAN+rVV10": [0.8, 1.7, 2.5], "rev-vdW-DF2": [2.1, 3.0, 3.7], "optB88-vdW": [0.4, 1.5, 2.4], "spread": [1.7, 1.5, 1.3]}}, "at_250_C": {"the inhibitor": "By r²SCAN+rVV10, on W(110) the inhibitor stays unless it decomposes, and on Si₃N₄ it reacts too slowly to stay. On W(110) the layer's form comes from scission of its O–H bond, but a lone molecule mostly reacts by scission of one of its C–H bonds, from which no way to that form was calculated. On W(110) no rate is given for the layer's loss by heat. On Si₃N₄ the inhibitor would react in about 10^4.3 s, so a longer dose or a slightly lower barrier would leave some of it. On Si₃N₄ the inhibitor's own barrier is rough, as its top is no saddle.", "without the inhibitor": "By r²SCAN+rVV10, on W(110) the precursor binds by 3.3 eV and stays, and is assumed to be taken up at every collision, which is an upper limit, as any barrier on its way in is left out. On W(110) its bound state already has a bond far longer than in the gas, and so is partly reacted. On Si₃N₄ the precursor is taken up by reacting (N–H* + HfCpCl₃ → N–Hf(C₅H₅)Cl₂* + HCl), at about 10^2 s⁻¹. Its calculated uptake is at least tenfold faster on W(110) by all 3 methods. It's over 1 s⁻¹ on both by all 3 methods."}}, "run_times": {"about": "Measured hours of all the calculations that this pair draws on, most of which other records share. A card is a GPU.", "programs": ["dft", "dft", "PET-MAD-S 1.6.0", "simple-dftd3 1.7"], "r²SCAN+rVV10": {"core_hours": 1137.63}, "rev-vdW-DF2": {"core_hours": 136.54}, "optB88-vdW": {"core_hours": 126.04}, "HSE06-D3(BJ)": {"core_hours": 8.36, "card_hours": 0.11}, "ωB97M-V": {"core_hours": 46.45, "card_hours": 0.19}, "searches, and other runs": {"core_hours": 491.51, "card_hours": 0.28}}}